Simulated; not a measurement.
{"formula": "PuOsB4", "space_group": "Pbam", "property": "electric field gradients and quadrupole couplings", "method": {"name": "r²SCAN", "program": "dft", "known_error": "These runs use the DFT code's usual PAW data, as the ground state did."}, "notes": ["The gradients are for atoms at rest. Vzz is the tensor's principal value of largest size. A coupling is the size of eQVzz/h, for the isotope's tabulated quadrupole moment Q (Stone, IAEA, INDC(NDS)-0833, 2021). A site's number counts its element's sites in the structure's order.", "Spin–orbit coupling is left out, which can move the gradients at and beside Pu and Os. In our tests it moved some heavy elements' by next to nothing, and Bi's in Bi₂Se₃ by over half.", "We haven't compared a gradient at Os with measurement, so the known error doesn't cover it.", "The gradients are those of the magnetic state, whose order, uneven filling of the orbitals or slight distortion can give a site a gradient or an asymmetry that the structure's symmetry forbids. Where it makes a site's atoms differ, the largest is given. An NQR line leaves out the hyperfine field of that order, which would split it.", "The remaining notes are on the crystal's structure and ground state.", "A partly filled 5f shell has several states in r²SCAN, and a calculation can end in one that is up to 0.1 eV per atom above the lowest, with another gap and another ranking of the magnetic orders. In our tests, r²SCAN's volumes for metals with moments on plutonium ran from 6% too small to 10% too large.", "The ground state's moments on plutonium are the spins alone, without the orbital moments that spin–orbit coupling brings. The real moments on plutonium, and their order, may be quite different, and in many such metals they vanish.", "DFT can miss strong correlation in the 5f bands of plutonium, so the real states at the Fermi level may be quite different.", "r²SCAN can give a metal moments that are too large, or that the real one lacks, and can choose the wrong order."], "caution": "Some of these results are doubtful; see the notes after them.", "values": {"sites": {"Pu": {"Vzz_1e21_V_per_m2": null}, "Os": {"Vzz_1e21_V_per_m2": -6.84, "asymmetry": 0.9, "Vzz_axis": "at 80° to its shortest bond (to B)", "isotope": "189Os", "quadrupole_coupling_size_MHz": 142, "highest_NQR_line_MHz": 80.1}, "B1": {"Vzz_1e21_V_per_m2": -0.51, "asymmetry": 0.14, "isotope": "11B", "quadrupole_coupling_size_MHz": 0.498, "highest_NQR_line_MHz": 0.25}, "B2": {"Vzz_1e21_V_per_m2": 0.85, "asymmetry": 0.49, "isotope": "11B", "quadrupole_coupling_size_MHz": 0.836, "highest_NQR_line_MHz": 0.435}, "B3": {"Vzz_1e21_V_per_m2": -0.54, "asymmetry": 0.45, "isotope": "11B", "quadrupole_coupling_size_MHz": 0.531, "highest_NQR_line_MHz": 0.275}, "B4": {"Vzz_1e21_V_per_m2": 0.43, "asymmetry": 0.9, "isotope": "11B", "quadrupole_coupling_size_MHz": 0.42, "highest_NQR_line_MHz": 0.236}}}, "structure": {"cell": {"a": 6.002, "b": 11.627, "c": 3.547}, "sites": [["Pu", "4g", 0.1271, 0.1498, 0], ["Os", "4g", 0.1362, 0.4071, 0], ["B", "4h", 0.0269, 0.6912, 0.5], ["B", "4h", 0.1137, 0.5467, 0.5], ["B", "4h", 0.1367, 0.9688, 0.5], ["B", "4h", 0.2126, 0.8139, 0.5]], "relaxed_in": "r²SCAN", "starting_structure": "a calculated one from the Materials Project"}, "ground_state": {"method": "r²SCAN", "program": "dft", "energy_above_hull_meV_per_atom": 5, "magnetic_order": "antiferromagnetic"}, "notes_on_the_results": {"notes": ["In 10²¹ V/m², Vzz comes out as −6.79 (asymmetry 0.23) at Pu. That isn't given as a value, since the f shell may be partly filled, and this calculation can't be relied on for which of its orbitals are filled.", "By Löwdin's projections in the DFT code, Os's d orbitals hold 6.70 electrons, and dxy + dx²−y² − (dxz + dyz)/2 − dz² is −0.13, with z along the axis of Vzz. These counts move charge from anions to cations, so they compare only between sites with like neighbours, and to about 0.03 electron. A positive imbalance makes Vzz more positive, but uneven p orbitals, which aren't counted, often outweigh it.", "At B1, B2, B3 and B4, a coarser mesh of k-points may change the gradient by up to a quarter, or by 0.04 × 10²¹ V/m² where it is small.", "Where the asymmetry is near 1, Vzz's sign and axis say little.", "The remaining notes are on the crystal's structure and ground state.", "The crystal lies 5 meV per atom above another structure of this formula, one from the Materials Project in space group Cmmm.", "Spin–orbit coupling takes the ground state's density of states at the Fermi level from 0.30 to 0.37 per eV per atom."]}, "run_times": {"this_property": ["r²SCAN single point with electric field gradients (48 atoms, 216 k-points, spin-polarised): 1.9 min on 16 vCPUs (Intel Xeon).", "r²SCAN single point with electric field gradients on a coarser k-mesh as a check (48 atoms, 108 k-points, spin-polarised): 2.7 min on 16 vCPUs (Intel Xeon).", "r²SCAN single point (48 atoms, 180 k-points, spin-polarised): 2.1 min on 16 vCPUs (AMD EPYC).", "Together these used 1.8 vCPU-hours."]}}